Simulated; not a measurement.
{"formula": "Rb3NaS2", "space_group": "Ibam", "property": "electric field gradients and quadrupole couplings", "method": {"name": "r²SCAN+rVV10", "program": "dft", "known_error": "In our tests on 74 crystals, 83 quadrupole couplings of various elements lay typically 10% from the measured ones, and within 25% four times in five, though small ones can be far off."}, "notes": ["The gradients are for atoms at rest. Vzz is the tensor's principal value of largest size. A coupling is the size of eQVzz/h, for the isotope's tabulated quadrupole moment Q (Stone, IAEA, INDC(NDS)-0833, 2021). A site's number counts its element's sites in the structure's order.", "The remaining notes are on the crystal's structure and ground state.", "The gap in r²SCAN+rVV10 is typically 20 to 30% too narrow, by our tests."], "caution": "Some of these results are doubtful; see the notes after them.", "structure": {"cell": {"a": 7.541, "b": 15.125, "c": 6.767}, "sites": [["Rb", "4a", 0, 0, 0.25], ["Rb", "8j", 0.2043, 0.32, 0], ["Na", "4b", 0.5, 0, 0.25], ["S", "8j", 0.21, 0.6091, 0]], "relaxed_in": "r²SCAN+rVV10", "starting_structure": "a calculated one from the Alexandria database"}, "values": {"sites": {"Rb1": {"Vzz_1e21_V_per_m2": -6.68, "asymmetry": 0.64, "isotope": "87Rb", "quadrupole_coupling_size_MHz": 21.6, "highest_NQR_line_MHz": 11.5}, "Rb2": {"Vzz_1e21_V_per_m2": 5.38, "asymmetry": 0.54, "isotope": "87Rb", "quadrupole_coupling_size_MHz": 17.4, "highest_NQR_line_MHz": 9.11}, "Na": {"Vzz_1e21_V_per_m2": -0.154, "asymmetry": 0.42, "Vzz_axis": "along c", "isotope": "23Na", "quadrupole_coupling_size_MHz": 0.387, "highest_NQR_line_MHz": 0.199}, "S": {"Vzz_1e21_V_per_m2": 1.71, "asymmetry": 0.85, "isotope": "33S", "quadrupole_coupling_size_MHz": 2.87, "highest_NQR_line_MHz": 1.6}}}, "ground_state": {"method": "r²SCAN+rVV10", "program": "dft", "energy_above_hull_meV_per_atom": 41, "magnetic_order": "none"}, "notes_on_the_results": {"notes": ["Where the asymmetry is near 1, Vzz's sign and axis say little."]}, "run_times": {"this_property": ["r²SCAN+rVV10 single point with electric field gradients (12 atoms, 96 k-points): 23 s on 4 vCPUs (Intel Xeon)."]}}